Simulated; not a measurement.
{"step": "cyclo[CH(SiI3)CHCHCHCH]* → (Cp)* + SiI3*", "abbreviations": {"Cp": "cyclopentadienyl, C5H5"}, "face": "δ-Ni₂Si(100)", "about": "Part of a network of reactions for the thermal atomic layer deposition of Ni2Si on itself. The slab was cut from the crystal at rev-vdW-DF2's lattice (a = 5.016, b = 3.715, c = 7.040 Å), and is 6.9 Å thick, with its lowest 44% of atoms held and Ni outermost. In rev-vdW-DF2 it had the lowest surface energy, by only 1 to 3%, of 57 endings of 9 low-index faces that aren't polar, each in its smallest cell, at chemical potentials midway between those of the film's equilibria with its two neighbouring solids. In rev-vdW-DF2's tests of this slab with Cl, CO and an adatom, a finer k-mesh than the energies' moved an energy of adsorption by up to 0.007 eV (0.5%), a wider cell (where the site was the same) by 0.009 eV (0.7%), and more held layers by 0.07 eV (5.0%), where the percentages are of those energies' mean size. The film is taken to be this form of the crystal, though it may grow in another, or be amorphous.", "method": "Plane-wave PAW DFT in our DFT code. rev-vdW-DF2 made the structures and vibrations, from starts that learned potentials proposed, and r²SCAN+rVV10, optB88-vdW and RPBE are single points on those structures. optB88-vdW is close kin to rev-vdW-DF2, so their agreement shows little, and RPBE has no dispersion, so it binds large fragments too weakly. A star marks what is adsorbed. Each fragment is alone in its cell on a clean face, where a film that grows is crowded and rough. Energies are electronic, with no zero-point energy unless they say so. The slab is Ni48Si24, with its lowest 32 atoms held, in a cell of 1.05 nm² by 25 Å, with a dipole correction. Its k-mesh is 2×2 shifted for structures and 3×3 for energies, which are extrapolated from a Gaussian smearing of 0.2 eV. Each energy had a search for lower electronic states. rev-vdW-DF2's also tested for a magnet, and the other methods have spin only where it found one. Wavenumbers are with the slab held still, so by the reduced mass the stretch of a bond to one of its atoms is too low, by up to about half where that atom is much the lighter. Reactants and products are each at their lowest found, and apart, from runs that aren't among those timed here. For a metal complex that any cycle doses, a whole silane, H2, O2, O3 and N2O, that is only among the forms in which it lands from the gas. Free molecules and solids were relaxed in rev-vdW-DF2 too, in cells and meshes of their own, and each method has one cutoff for them and the slab. Atoms count as bonded within 1.22 times the sum of their covalent radii plus 0.1 Å, and hollows of different stacking aren't told apart.", "search": "The learned potential PET-MAD began 18 scans and 40 guesses with the bonds half made, and refined the lowest, which it also tried at 24 other places. Another learned potential climbed from 32 copies of the lowest tops. DFT tried 2 of the lowest paths, and a lower one may exist. Moves between sites and conformers are taken to be faster than the step. One calculator jumped between all these structures, which is the likely cause of any warning on its trajectory's energy.", "known_errors": ["Against 15 barriers of small molecules on Ru, Rh, Ir and NiAl, derived from measurements (three are those of functionals that match molecular beams, one of them RPBE), the mean absolute error was 0.41 eV (46% of the mean size) in rev-vdW-DF2, 0.50 (55%) in r²SCAN+rVV10, 0.35 (39%) in optB88-vdW and 0.16 (18%) in RPBE. On average rev-vdW-DF2 put the 7 from the gas 0.56 eV (77%) too low, the 5 splittings on the surface 0.29 eV (31%) too low and the 3 recombinations 0.28 eV (22%) too high. In rev-vdW-DF2, 29 differences between them of over 0.2 eV (0.87 on average) were 58% off, and 86% had the right sign. So rev-vdW-DF2 missed our pass mark (0.2 eV and 25%, with differences under 50% off and 85% right in sign). RPBE met it. Trends between faces are barely tested. No measured case had a halogen, a precursor or a large ligand, or was on Mo or a silicide.", "A random 162 steps were searched again on PET-MAD alone, about three times as hard and from another seed. In rev-vdW-DF2 its top was over 0.1 eV lower (about 14% of a typical barrier) in 24, and that much higher in 11. Only 10 of the lower ones were converged saddles that lead to the products, and those were at most 0.5 eV lower.", "As a test of the program alone, VASP made r²SCAN+rVV10 single points on the same structures for 1099 steps of smaller fragments without spin. Its barriers differed from our DFT code's by a mean 0.004 eV (0.6% of their mean size), and by at most 0.03."], "outcome": "The top is a saddle that was converged on DFT's forces, with a negative curvature along its mode. DFT relaxations from its two sides gave the structures before and after it. Those could stop at 0.05 eV/Å, so either may be a shelf and no true minimum.", "top_above_the_reactants_eV": {"rev-vdW-DF2": 0.59, "r²SCAN+rVV10": 0.74, "optB88-vdW": 0.58, "RPBE": 0.53, "range": "0.21 eV, 34% of their mean size (0.16 eV without RPBE)"}, "top_above_the_free_molecule_eV": {"rev-vdW-DF2": -2.14, "r²SCAN+rVV10": -2.23, "optB88-vdW": -2.05, "RPBE": -0.1, "range": "2.13 eV, 131% of their mean size (0.18 eV without RPBE)", "signs": "agree"}, "reaction_energy_eV": {"rev-vdW-DF2": -1.42, "r²SCAN+rVV10": -1.51, "optB88-vdW": -1.31, "RPBE": -1.44, "range": "0.20 eV, 14% of their mean size (0.20 eV without RPBE)", "signs": "agree"}, "rates": {"about": "By transition-state theory, at kT/h over the highest in free energy of the top and the two sides, with no tunnelling, diffusion or count of equivalent paths. Where two fragments meet, a constant is per site, and is to be multiplied by both coverages. The adsorbate's atoms vibrate harmonically on a rigid slab, with imaginary modes and those under 50 cm⁻¹ raised to that, which understates the entropy of what is loosely bound.", "°C": [200, 300, 400], "forward": {"rev-vdW-DF2_zero_point_change_to_the_top_eV": -0.05, "rev-vdW-DF2_prefactor_over_the_top_at_300_°C_per_s": "2.6e+13", "log10_rate_constant_per_s": {"rev-vdW-DF2": [7.6, 8.7, 9.5], "r²SCAN+rVV10": [6.0, 7.3, 8.3], "optB88-vdW": [7.7, 8.7, 9.5], "RPBE": [8.2, 9.2, 9.9], "range": [2.2, 1.9, 1.6], "range_without_RPBE": [1.7, 1.4, 1.2]}}, "backward": {"rev-vdW-DF2_zero_point_change_to_the_top_eV": 0.02, "rev-vdW-DF2_prefactor_over_the_top_at_300_°C_per_s": "3.1e+12", "log10_rate_constant_per_s": {"rev-vdW-DF2": [-9.1, -5.3, -2.7], "r²SCAN+rVV10": [-11.7, -7.5, -4.5], "optB88-vdW": [-7.8, -4.3, -1.8], "RPBE": [-8.6, -4.9, -2.4], "range": [3.9, 3.2, 2.7], "range_without_RPBE": [3.9, 3.2, 2.7]}}, "from_the_gas": {"about": "Of an ideal gas that is trapped at every collision, and then either leaves or takes this step, on 15 sites a nm².", "collisions_per_site_and_s_at_10_Pa": [3700.0, 3400.0, 3100.0], "log10_chance_per_collision": {"rev-vdW-DF2": [0.0, 0.0, 0.0], "r²SCAN+rVV10": [0.0, 0.0, 0.0], "optB88-vdW": [0.0, 0.0, 0.0], "RPBE": [-5.4, -5.5, -5.5], "range": [5.4, 5.5, 5.5], "range_without_RPBE": [0.0, 0.0, 0.0]}}}, "in_rev-vdW-DF2": {"apart": {"cyclo[CH(SiI3)CHCHCHCH]*": "I to 1 Ni (×2); C to 1 Ni (×4)", "(Cp)*": "C to 1 Ni (×5)", "SiI3*": "I to 1 Ni; Si to 2 Ni; I to 2 Ni"}, "along_the_path": {"before": {"eV_against_the_top_on_the_structures_mesh": -0.58, "parting_Si2–C5_Å": 1.89, "bonded": "I to 1 Ni (×2); C to 1 Ni (×4)"}, "top": {"eV_against_the_top_on_the_structures_mesh": 0.0, "parting_Si2–C5_Å": 2.56, "bonded": "I to 2 Ni (×2); C to 1 Ni (×4)"}, "after": {"eV_against_the_top_on_the_structures_mesh": -0.58, "parting_Si2–C5_Å": 5.71, "bonded": "I to 2 Ni (×2); C to 1 Ni (×4)"}}, "at_the_top": {"bonds_to_the_slab_Å": {"I1–Ni(s)": [2.62, 2.73], "I3–Ni(s)": [2.61, 2.74], "C7–Ni(s)": [2.11], "C9–Ni(s)": [2.17], "C11–Ni(s)": [2.17], "C13–Ni(s)": [2.11]}, "own_bonds_Å": {"I1–Si2": 2.74, "Si2–I3": 2.74, "Si2–I4": 2.54, "C5–C7": 1.46, "C7–C9": 1.43, "C9–C11": 1.48, "C5–C13": 1.46, "C11–C13": 1.43}, "bader_charge_e": -0.45, "bader_charges_e": {"I1": -0.25, "Si2": 0.78, "I3": -0.25, "I4": -0.41, "C5": -0.12, "C7": -0.13, "C9": -0.11, "C11": -0.11, "C13": -0.13}, "work_function_eV": {"clean": 4.95, "with_it": 4.74}, "d_band_centre_of_the_bonded_atoms_when_clean_eV": -1.43, "largest_move_of_a_slab_atom_Å": 0.27, "wavenumbers_cm-1": "73i 19 30 42 45 46 75 80 96 100 117 134 204 209 210 224 284 335 568 579 704 731 765 767 787 831 879 948 978 1032 1035 1048 1217 1269 1291 1334 1375 3020 3076 3077 3100 3111", "structure_Å": "I1 0.00 0.00 2.10; Si2 -0.52 2.37 3.38; I3 -2.91 2.77 2.10; I4 -1.27 1.58 5.68; C5 0.87 3.84 1.81; H6 0.22 3.16 1.24; C7 0.60 5.26 1.90; H8 -0.37 5.68 2.18; C9 1.85 5.94 1.98; H10 1.99 6.94 2.40; C11 2.92 4.93 1.98; H12 3.91 5.13 2.40; C13 2.31 3.65 1.90; H14 2.78 2.70 2.19; Ni(s) 0.37 0.60 -0.42; Ni(s) -1.37 -1.21 0.07; Ni(s) -2.34 3.17 -0.42; Ni(s) -4.06 1.33 0.07; Ni(s) 0.84 6.32 0.09; Ni(s) 3.35 3.95 0.09"}}, "notes": ["cyclo[CH(SiI3)CHCHCHCH]* is taken as it lands from the gas, with no full bond from its Si to the slab. A form with one may be much lower, and may be the one in which it lands on another face."], "run_times": ["a search for a fragment's poses with the learned potential PET-MAD (86 atoms): 1,298 s on 16 vCPUs (Intel Xeon).", "a search for a step's saddles with the learned potential PET-MAD (86 atoms): 1,234 s on 16 vCPUs (Intel Xeon).", "rev-vdW-DF2 search for a saddle and its ends in our DFT code, with the learned potential PET-MAD choosing the steps (86 atoms): 1,068 s on 16 vCPUs (AMD EPYC).", "rev-vdW-DF2 relaxation of a slab in our DFT code (72 atoms): 23 s on 16 vCPUs (AMD EPYC).", "rev-vdW-DF2 single point on a slab in our DFT code, with a search for lower electronic states, 3 runs (72 to 86 atoms): 17 to 470 s each on 16 vCPUs (AMD EPYC, Intel Xeon).", "r²SCAN+rVV10 single point on a slab in our DFT code, with a search for lower electronic states, 2 runs (72 to 86 atoms): 100 to 246 s each on 16 vCPUs (AMD EPYC, Intel Xeon).", "optB88-vdW single point on a slab in our DFT code, with a search for lower electronic states, 2 runs (72 to 86 atoms): 37 to 48 s each on 16 vCPUs (AMD EPYC).", "RPBE single point on a slab in our DFT code, with a search for lower electronic states, 2 runs (72 to 86 atoms): 30 to 44 s each on 16 vCPUs (AMD EPYC).", "searches for saddles and their ends with a learned potential, and not DFT (86 atoms): 9 s on one shared H100.", "rev-vdW-DF2 force constants of an adsorbate by finite differences in our DFT code, 3 runs (86 atoms): 444 to 717 s each on 16 vCPUs (AMD EPYC, Intel Xeon)."]}